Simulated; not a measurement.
{"material": "amorphous Si₉₅Al₅ oxynitride with 50% N", "family": "silicate glasses and oxynitrides", "design": {"base": "Si", "second": "Al", "second_percent": 5, "third": null, "third_percent": 0, "fourth": null, "fourth_percent": 0, "nitrogen": 50}, "nominal_atomic_percent": {"Al": 1.94, "N": 30.62, "O": 30.62, "Si": 36.82}, "method": "One cell of this glass, which learned potentials quenched from the melt and DFT then relaxed. One cell's values scatter about the glass's. Springs kept the hot anions from pairing. So fast a quench leaves more disorder than a real glass has, and the composition may really crystallise or unmix. VASP then calculated the cells in r²SCAN+rVV10 at one k-point, without spin. A cell counts as relaxed if no force is over 0.15 eV/Å. A learned potential proposes how the ions follow a strain or a field, and directions in which it slides are pinned. That can leave one cell's modulus a fifth too high. The moduli are Voigt's averages, an upper bound. Neighbours are counted within 1.32 times the cation's usual distance to its three nearest anions, and their means are over the cations. The mean bond length averages each kind of bond's median. The formation energy is from the elements' crystals and molecules, whose runs had their own cutoff and k-meshes, with no correction. The electrons' responses are plain r²SCAN's. The spectrum is of independent electrons on a finer mesh, with the empty bands raised by HSE06's shift. Tauc's line is fitted where α is 30,000 to 200,000 per cm, and no gap is given where it ends well below the cells' lowest transitions. The index is at 633 nm, from ε∞ in a finite field, with that spectrum's dispersion.", "check_against_measurements": {"summary": "Against measurements on dense films and bulk glasses of oxides and oxynitrides, this method's mean error, and its root-mean-square error in a change, were: density 1% low and 5% (45 cases); Young's modulus 18% low and 21% (29 cases); index 1% high and 3% (34 cases); dielectric constant κ 3% low and 37% (76 cases); Tauc gap 13% low and 23% (31 cases, and 1 with no value). Over amorphous materials of all sorts, they were 1% high and 2% for 50 bond lengths, and 1% high and 13% for 53 coordination numbers. No formation energy or thermal conductivity was compared.", "properties": {"density": {"bar": "met", "least_change_taken_as_resolved": "12%"}, "Young's modulus": {"bar": "missed, with an error in a change of 21% (23% among films), against a bar of 11% and 64% for predicting no change", "least_change_taken_as_resolved": "26%"}, "refractive index": {"bar": "missed, with an error in a change of 4.1% among films, against a bar of 3.5% and 19% for predicting no change", "least_change_taken_as_resolved": "7%"}, "dielectric constant κ": {"bar": "missed, with an error in a change of 37% (45% among films), against a bar of 15% and 90% for predicting no change", "least_change_taken_as_resolved": "57%"}, "Tauc gap": {"bar": "missed, with an error in a change of 23%, against a bar of 9% and 39% for predicting no change", "least_change_taken_as_resolved": "26%"}, "mean bond length": {"bar": "missed, with an error in a change of 2.7% among films, against a bar of 2% and 22% for predicting no change", "least_change_taken_as_resolved": "4%"}, "mean coordination number": {"bar": "missed, with an error in a change of 13% (15% among films), against a bar of 10% and 69% for predicting no change", "least_change_taken_as_resolved": "17%"}}}, "atoms_in_the_cell": {"Al": 2, "N": 30, "O": 30, "Si": 36}, "density_g_per_cm3": 2.746, "youngs_modulus_gpa": 167.019, "mean_coordination": 4.0, "mean_bond_length_angstrom": 1.702, "formation_energy_ev_per_atom": -1.899, "static_dielectric_constant": 6.515, "refractive_index": 1.781, "tauc_gap_ev": 4.842, "bulk_modulus_gpa": 112.557, "shear_modulus_gpa": 66.664, "electronic_dielectric_constant": 3.096, "hse06_gap_between_levels_at_gamma_ev": 2.858, "failures": [], "structure_from_the_learned_potential": {"cubic_cell_side_angstrom": 10.606, "positions_angstrom": {"Al": [[0.777, 6.148, 7.92], [0.8, 9.001, 7.167]], "N": [[7.951, 7.656, 8.161], [7.956, 4.737, 1.676], [6.223, 8.227, 3.156], [10.26, 9.553, 8.703], [1.54, 4.711, 8.846], [1.05, 7.315, 6.607], [7.504, 2.155, 0.635], [10.162, 3.009, 5.435], [5.571, 3.718, 5.647], [7.584, 5.068, 9.835], [1.356, 6.428, 3.814], [8.079, 4.862, 6.931], [9.975, 3.546, 0.063], [7.094, 5.705, 4.234], [2.81, 8.721, 10.302], [3.375, 5.533, 5.63], [7.912, 3.234, 4.347], [7.902, 9.952, 6.96], [3.375, 1.825, 3.359], [3.66, 0.371, 5.939], [4.231, 8.14, 5.476], [9.937, 0.805, 0.33], [7.547, 10.316, 9.567], [5.461, 9.148, 7.568], [3.185, 4.584, 2.193], [5.959, 3.248, 2.97], [3.571, 6.651, 8.074], [8.133, 9.82, 1.609], [0.051, 8.691, 0.819], [5.393, 9.029, 0.653]], "O": [[1.532, 2.434, 1.358], [7.51, 7.402, 0.826], [2.664, 9.179, 7.633], [9.848, 5.669, 8.75], [1.347, 3.602, 3.682], [0.033, 9.848, 5.954], [0.964, 4.937, 6.144], [1.778, 6.587, 1.206], [10.029, 3.227, 8.045], [1.268, 7.353, 9.261], [7.393, 7.899, 5.488], [2.633, 2.896, 5.72], [5.825, 6.195, 6.689], [4.527, 0.159, 9.533], [3.783, 5.126, 10.191], [9.196, 0.768, 4.401], [6.442, 1.086, 5.143], [4.021, 9.782, 3.423], [5.569, 0.862, 2.031], [5.56, 5.672, 1.225], [6.048, 1.141, 7.769], [3.777, 7.166, 2.858], [1.254, 0.969, 4.555], [0.013, 9.662, 3.215], [8.174, 2.08, 6.839], [3.946, 3.954, 7.781], [3.213, 0.189, 1.167], [9.807, 2.456, 2.549], [8.85, 7.743, 3.174], [4.908, 3.096, 0.611]], "Si": [[6.978, 8.473, 6.913], [2.433, 3.099, 2.592], [2.814, 1.284, 4.93], [7.441, 7.386, 3.97], [4.57, 8.28, 3.708], [9.521, 8.945, 2.27], [3.939, 4.002, 6.159], [10.549, 2.286, 1.112], [8.546, 9.384, 8.447], [10.418, 9.932, 10.319], [7.169, 0.873, 6.625], [4.367, 4.603, 0.967], [8.134, 0.51, 0.421], [9.311, 2.348, 4.103], [6.003, 2.335, 1.539], [0.028, 4.147, 9.213], [4.058, 9.53, 6.537], [8.206, 5.9, 8.39], [2.808, 7.975, 8.777], [4.065, 9.795, 0.176], [7.297, 4.371, 3.182], [7.075, 5.876, 0.692], [8.27, 3.756, 0.294], [4.043, 0.496, 2.512], [1.461, 7.826, 0.299], [4.275, 6.704, 6.446], [6.304, 2.596, 4.546], [1.673, 6.302, 5.389], [1.081, 3.603, 5.252], [2.48, 6.18, 2.656], [5.9, 10.462, 8.744], [10.593, 10.551, 4.563], [3.189, 5.021, 8.741], [6.691, 8.694, 1.531], [6.717, 5.084, 5.849], [9.076, 3.389, 6.743]]}}, "structure_relaxed_by_dft": {"cubic_cell_side_angstrom": 10.593, "positions_angstrom": {"Al": [[0.786, 6.102, 7.875], [0.783, 8.99, 7.164]], "N": [[7.958, 7.646, 8.142], [7.971, 4.739, 1.673], [6.197, 8.221, 3.148], [10.264, 9.561, 8.679], [1.556, 4.685, 8.837], [1.065, 7.309, 6.596], [7.503, 2.153, 0.624], [10.167, 2.979, 5.468], [5.567, 3.716, 5.633], [7.587, 5.068, 9.821], [1.332, 6.408, 3.804], [8.077, 4.859, 6.92], [9.976, 3.546, 0.083], [7.089, 5.708, 4.223], [2.753, 8.735, 10.283], [3.373, 5.523, 5.613], [7.921, 3.257, 4.377], [7.886, 9.941, 6.954], [3.38, 1.831, 3.37], [3.66, 0.385, 5.958], [4.212, 8.133, 5.462], [9.944, 0.803, 0.342], [7.532, 10.312, 9.55], [5.451, 9.124, 7.56], [3.19, 4.581, 2.201], [5.99, 3.224, 2.96], [3.574, 6.644, 8.067], [8.093, 9.812, 1.607], [0.004, 8.656, 0.787], [5.35, 8.998, 0.63]], "O": [[1.537, 2.439, 1.375], [7.485, 7.405, 0.809], [2.652, 9.169, 7.623], [9.849, 5.655, 8.732], [1.354, 3.604, 3.706], [0.036, 9.802, 5.915], [0.971, 4.935, 6.16], [1.773, 6.556, 1.188], [10.004, 3.214, 8.067], [1.259, 7.32, 9.234], [7.375, 7.906, 5.473], [2.633, 2.886, 5.732], [5.822, 6.196, 6.67], [4.499, 0.16, 9.514], [3.801, 5.147, 10.187], [9.179, 0.769, 4.402], [6.443, 1.08, 5.127], [3.996, 9.777, 3.415], [5.553, 0.853, 2.007], [5.574, 5.656, 1.25], [6.027, 1.13, 7.756], [3.75, 7.169, 2.849], [1.256, 0.959, 4.541], [10.592, 9.662, 3.175], [8.151, 2.081, 6.851], [3.964, 3.955, 7.776], [3.187, 0.202, 1.167], [9.792, 2.467, 2.563], [8.825, 7.733, 3.15], [4.904, 3.094, 0.607]], "Si": [[6.971, 8.458, 6.909], [2.432, 3.104, 2.607], [2.812, 1.275, 4.931], [7.423, 7.386, 3.959], [4.549, 8.275, 3.705], [9.486, 8.937, 2.235], [3.943, 3.998, 6.152], [10.538, 2.279, 1.128], [8.55, 9.386, 8.44], [10.49, 9.949, 10.289], [7.156, 0.868, 6.618], [4.372, 4.603, 0.976], [8.13, 0.502, 0.412], [9.31, 2.353, 4.12], [6.007, 2.327, 1.525], [0.042, 4.139, 9.22], [4.05, 9.517, 6.536], [8.206, 5.897, 8.38], [2.793, 7.96, 8.765], [4.026, 9.788, 0.168], [7.308, 4.372, 3.176], [7.081, 5.869, 0.691], [8.269, 3.748, 0.29], [4.031, 0.503, 2.505], [1.42, 7.794, 0.291], [4.267, 6.7, 6.437], [6.312, 2.594, 4.545], [1.67, 6.301, 5.378], [1.087, 3.589, 5.276], [2.465, 6.169, 2.65], [5.887, 10.438, 8.741], [10.574, 10.53, 4.539], [3.202, 5.016, 8.741], [6.656, 8.689, 1.519], [6.72, 5.08, 5.834], [9.064, 3.38, 6.752]]}}, "run_times": ["melt and quench on the learned potential PET-MAD-S 1.6 (with VASP's single points, to correct its pressure), 6 runs (98 atoms): 2,689 to 7,415 s each on 4 vCPUs (AMD EPYC, Intel Xeon).", "r²SCAN+rVV10 relaxation in VASP, 6 runs (98 atoms): 260 to 406 s each on 16 vCPUs (AMD EPYC).", "r²SCAN response to a field in VASP, 4 runs (98 atoms): 749 to 1,140 s each on 16 vCPUs (AMD EPYC).", "r²SCAN+rVV10 force constants in VASP, 4 runs (98 atoms): 375 to 517 s each on 16 vCPUs (AMD EPYC).", "r²SCAN+rVV10 elastic constants in VASP, 6 runs (98 atoms): 522 to 880 s each on 16 vCPUs (AMD EPYC, Intel Xeon).", "HSE06 levels in VASP, 4 runs (98 atoms): 90 to 146 s each on 16 vCPUs (AMD EPYC, Intel Xeon).", "r²SCAN optical spectrum in VASP, 4 runs (98 atoms): 305 to 1,321 s each on 16 vCPUs (AMD EPYC, Intel Xeon)."]}